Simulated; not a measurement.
{"formula": "Ba2MnTiSe6", "space_group": "P-3m1", "property": "band gap", "method": {"name": "HSE06, without phonons or spin–orbit coupling", "program": "dft", "known_error": "In our tests on 44 magnetic insulators of 3d metals, HSE06 missed the measured gap, mostly an edge of absorption, by 0.7 eV on average, and was usually too wide."}, "notes": ["Whether the gap is direct is judged in the zone of the magnetic cell, which is twice as large as the crystal's primitive cell and folds its bands.", "HSE06 can hold up moments and open a false gap in a compound that is really a metal, as many with one d electron or a mixed valence are.", "The remaining notes are on the crystal's structure and ground state.", "r²SCAN+rVV10 can give a metal moments that are too large, or that the real one lacks, and can choose the wrong order."], "caution": "The crystal's structure or ground state is in some doubt; see the notes after the results.", "structure": {"cell": {"a": 6.996, "c": 5.996}, "sites": [["Ba", "2d", "1/3", "2/3", 0.2339], ["Mn", "1a", 0, 0, 0], ["Ti", "1b", 0, 0, 0.5], ["Se", "6i", 0.1669, 0.8331, 0.758]], "relaxed_in": "r²SCAN+rVV10", "starting_structure": "a calculated one, made by putting other elements into a structure from the Materials Project or the Crystallography Open Database and relaxing it with the learned potential PET-OMat"}, "values": {"band_gap_eV": 0.1, "gap_type": "indirect", "least_direct_gap_eV": 0.17}, "ground_state": {"method": "r²SCAN+rVV10", "program": "dft", "energy_above_hull_meV_per_atom": 33, "band_gap_eV": 0.0, "magnetic_order": "antiferromagnetic"}, "notes_on_the_results": {"notes": ["The remaining notes are on the crystal's structure and ground state.", "A non-collinear magnetic order, of which none was calculated, is likely to be lower.", "The ground state's bands, in r²SCAN+rVV10, touch or overlap only slightly, and that functional can close a real gap."]}, "run_times": {"this_property": ["HSE06 single point with band energies, 3 runs (20 atoms, 36 k-points, spin-polarised): from 1.7 min (bands at 5 k-points) to 1.9 min (bands at 9 k-points) on 32 vCPUs (AMD EPYC), summing to 5.2 min.", "PBEsol+U single point, 6 runs (20 atoms, 8 k-points, spin-polarised): 14 to 25 s each on 4 vCPUs (AMD EPYC), summing to 2.0 min.", "PBEsol+U search for the lowest filling of the orbitals (20 atoms, 8 k-points, spin-polarised, light settings): 34 s on 4 vCPUs (AMD EPYC).", "HSE06 single point with band energies (20 atoms, 36 k-points, bands at 9 k-points, spin-polarised): 25 min on 32 vCPUs (AMD EPYC).", "Together these used 16 vCPU-hours."]}}